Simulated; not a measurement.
{"reaction": "[AsO₂(C₂H₃O₂)(OH)]⁻ ⇌ [AsO₃(C₂H₃O₂)]²⁻ + H⁺", "what": "Loss of a proton from As(V) with 1 × acetate, at a net charge of −1", "ligand": {"name": "acetate", "as_a_neutral_molecule": "C₂H₄O₂", "SMILES_without_its_movable_protons,_and_with_its_donors_numbered": "[O-:1]C(C)=[O:2]"}, "about": "An equilibrium in water at 25 °C and infinite dilution, of the sort that decides what wet etches, cleans and polishes dissolve and keep in solution. A complex here has one central atom, and is given in its lowest form found, with whatever number of bound waters that has. Ions and ligands are crossed to fill series, so many of these species would really precipitate, polymerise or react further, or form too slowly to be seen, and none of that is considered.", "series": ["Loss of a proton from M(V) with 1 × acetate, at a net charge of −1", "Loss of a proton from As(V) with 1 × L, at a net charge of −1", "Loss of a proton from As(V) with n × acetate, at a net charge of −1", "Loss of a proton from As(V) with 1 × acetate, at a net charge of q"], "method": {"solvent": "There are two models of the water, both inside a continuum. The fuller one gives each solute 12 explicit outer waters, beyond any that are bound to its centre. The other has no outer waters. The continuum has no hydrogen bonds, and hydrates small or highly charged ions too weakly, so without outer waters a reaction that neutralises charge is often too favourable by many powers of ten.", "structures": "The learned potential OrbMol-v2, with a cheap continuum and corrections from DFT, searched the number of bound waters, the donors, the protons' places, the shape and the conformation. The lowest forms were then relaxed in B3LYP-D4 by PySCF, in C-PCM water with SMD's radii, with def2-SVP on H to F, def2-TZVP on heavier atoms (less the main groups' f functions), and diffuse functions on N, chalcogens and halogens. They were ranked by their free energy in ωB97M-V, the main method, less 8 kJ/mol for each bound water, which is our estimate of its gain from outer waters. The lowest was given outer waters, as were any close second and any likely form with one or two more bound waters, which may last only among outer ones. The lowest of those was then taken, by that method and the potential's vibrations, or by DFT's own where those were in doubt. It's used in every method. The model with no outer waters uses the form from which that cluster was begun, which needn't be its own lowest. Except under its clusters, a species is described below as it is with no outer waters.", "outer_waters": "The learned potential searched about 250 arrangements of the outer waters on that form, and B3LYP-D4 relaxed the whole of the likeliest cluster in which the solute keeps its protons and ligands. Its vibrations are from one-sided differences of DFT's forces, less the potential's estimate of their anharmonic error. A solute X has the chemical potential of X(H₂O)₁₂, less that of (H₂O)₁₂ at a twelfth of the liquid's concentration. One minimum so stands for the liquid's many arrangements. Bound waters may come off as it relaxes, which leaves more than 12 outer ones, and those further ones are subtracted at water's own chemical potential. The solute's conformation isn't searched again among the waters, so it may keep an inner hydrogen bond that they would really open. A free ligand, or an ion with only water's ligands, usually has the mean of two or three independent searches. Any CCSD(T) value with outer waters is ωB97M-V's, plus what CCSD(T) changes in the reaction without them, in which each proton is for this counted as H₃O⁺ less H₂O. There is none if a species has another form among the waters.", "free_energies": "All methods share the terms for nuclear motion: a rigid rotor with B3LYP-D4's unscaled harmonic vibrations, from differences of its forces, with Grimme's free-rotor entropy for modes under about 100 cm⁻¹. Small imaginary wavenumbers, which waters' nearly free turns often give, count as real. The terms include the spin's multiplicity and the symmetry number, which for a complex and its clusters is that of its donors on the nearest ideal polyhedron, halved if it's chiral and its ligand isn't. A linear complex has the whole molecule's, if that is larger. Other forms, conformers and orbital degeneracy aren't counted. Solutes are at 1 mol/L, and water is the pure liquid.", "energies": "Final energies are single points by PySCF, in the def2-TZVPD basis with density fitting, in SMD's continuum of water at 25 °C, with SMD18's radii for Br and I and at least 2 Å for each metal. Elements past Kr have def2's scalar-relativistic core potentials, and there is no other relativity, no spin–orbit coupling and no counterpoise correction. The second continuum is C-PCM, with 1.2 times the van der Waals radii (1.32 Å for H, and at least 2.4 Å for metals) and no surface tensions. The values in a vacuum are on the same structures. There most ions with two or more negative charges don't bind their last electrons, which only the basis holds in. CCSD(T) is a composite estimate of its basis limit in a vacuum, with ωB97M-V's solvation energy added: Hartree–Fock in quadruple zeta, MP2's correlation extrapolated from triple and quadruple zeta (both by PySCF), and Psi4's DLPNO-CCSD(T) less its local MP2 in triple zeta, with its normal cut-offs, but for a tight one on pairs and looser ones on triples. The bases are jun-cc-pV(n+d)Z for H, B to F and Al to Cl, cc-pwCVnZ for the d block, and aug-cc-pwCVnZ less its highest diffuse shell for the heavier p block, with core potentials from Cu on. The d block's outer cores and the heavier p block's d shells are correlated, and other cores are frozen. On 14 small reactions of ours, the local approximation was 0.014 eV (0.6% of their mean size) from canonical CCSD(T) on average, and at most 0.04 eV (3%), and bound every complex a little too weakly.", "water": "With outer waters, a water molecule's chemical potential is the step from (H₂O)₁₂ to (H₂O)₁₃, by the means of about 16 searches of each. Without them, it's that of one molecule in the continuum, at 55.34 mol/L.", "protons": "With outer waters, the proton's chemical potential is calculated, as the step from (H₂O)₁₂ to H⁺(H₂O)₁₂. Without them it isn't calculated: its hydration free energy is −1112.5 kJ/mol, which Tissandier and colleagues derived from measurements (as given by Kelly, Cramer and Truhlar, J. Phys. Chem. B 111, 408).", "properties": "Charges, spins and Wiberg's bond orders are of ωB97M-V's orbitals in SMD, in intrinsic atomic orbitals that are built on the free atoms' Hartree–Fock orbitals. The frontier levels are that calculation's too, where the lowest empty one is often a diffuse state, and the dipole is about the centre of mass.", "tests": "Of 464 species that were searched again with twice the starts, 13 came out over 14 kJ/mol lower with outer waters, which is 2.5 powers of ten in a constant, and 13 as much higher. The largest fall was 25 kJ/mol. Of 925 searches of outer waters on ions that had several, 1 ended over 25 kJ/mol above their middle one, or the lower of two. Such a stray is left out, but wouldn't be noticed in a complex with a ligand, which nearly always has only one. In 189 reactions with no outer waters, ωB97M-V/def2-QZVPPD was 2.9 kJ/mol from the main method on average (4.2% of their free energies' mean size). In 189 reactions with no outer waters, ωB97M-V by Psi4 was 0.9 kJ/mol from the main method on average (1.3% of their free energies' mean size).", "runs": "The runs below include those on rival forms, whose warnings needn't apply to the forms that are used."}, "results": [{"model": "with 12 outer waters", "equation": "[AsO₂(C₂H₃O₂)(OH)]⁻ ⇌ [AsO₃(C₂H₃O₂)]²⁻ + H⁺", "known_error": "Against 183 pKa values of complexes and oxoacids that were measured, or follow from measured constants, ωB97M-V's values with 12 outer waters were 1.6 powers of ten off on average (26% of their mean size), with a mean error of −0.3. The other methods' average misses were: PBE0-D3(BJ) 2.2, r²SCAN-D4 2.6, CCSD(T) 2.1 (on 81). Between like-charged cases that differ only in the ion or the ligand, the 1548 changes were off by 55% of their measured mean size, and 90% of the 1221 of a power of ten or more had the right sign. Within one oxidation state, the 563 changes were off by 80% of their measured mean size, and 85% of the 362 of a power of ten or more had the right sign. The check of ωB97M-V, whose marks were 2 powers of ten, 50% and 85%, was missed. For the 29 with this case's charges, the mean error was +0.0, with a standard deviation of 1.6. For the 3 with this ion, the mean error was +1.3. Too few have this ligand to give an error for those.", "scatter": "Independent searches of one solute's outer waters scatter by about 6 kJ/mol, which here is a standard deviation of about 1.4 in the value.", "pKa": {"ωB97M-V": 7.8, "PBE0-D3(BJ)": 7.6, "r²SCAN-D4": 6.8, "CCSD(T)": 8.7}, "agreement": "The 4 methods agree in sign, and span 1.9, or 24% of ωB97M-V's value. They share the structures and the model of the water, whose errors aren't in that spread."}, {"model": "with no outer waters", "equation": "[AsO₂(C₂H₃O₂)(OH)]⁻ ⇌ [AsO₃(C₂H₃O₂)]²⁻ + H⁺", "known_error": "Against 184 pKa values of complexes and oxoacids that were measured, or follow from measured constants, ωB97M-V's values with no outer waters were 3.7 powers of ten off on average (61% of their mean size), with a mean error of −1.6. The other methods' average misses were: PBE0-D3(BJ) 3.7, r²SCAN-D4 3.6, LC-ωPBE-D3(BJ) 3.8, CCSD(T) 4.3 (on 98). Between like-charged cases that differ only in the ion or the ligand, the 1583 changes were off by 91% of their measured mean size, and 87% of the 1256 of a power of ten or more had the right sign. Within one oxidation state, the 564 changes were off by 118% of their measured mean size, and 85% of the 363 of a power of ten or more had the right sign. The check of ωB97M-V, whose marks were 2 powers of ten, 50% and 85%, was missed. For the 29 with this case's charges, the mean error was +2.8, with a standard deviation of 2.9. For the 3 with this ion, the mean error was +4.9. Too few have this ligand to give an error for those.", "pKa": {"ωB97M-V": 11.2, "PBE0-D3(BJ)": 13.6, "r²SCAN-D4": 12.7, "LC-ωPBE-D3(BJ)": 13.5, "CCSD(T)": 13.8}, "agreement": "The 5 methods agree in sign, and span 2.6, or 23% of ωB97M-V's value. They share the structures and the model of the water, whose errors aren't in that spread.", "in_another_continuum": {"ωB97M-V in C-PCM": 14.9}}], "free_energy's_parts_kJ_per_mol": {"ωB97M-V energy in a vacuum": 1805.9, "ωB97M-V SMD solvation": -584.4, "the protons' cited hydration": -1112.5, "B3LYP-D4 nuclear motion, with spin and symmetry": -44.9, "total with no outer waters": 64.1, "ωB97M-V change to the model with outer waters": -19.7, "total with 12 outer waters": 44.4}, "species": [{"species": "[AsO₂(C₂H₃O₂)(OH)]⁻", "spin": "singlet", "coordination_number": 4, "shape": "distorted tetrahedral", "bonds_to_the_centre": [{"donor": "carboxyl O of C₂H₃O₂", "B3LYP-D4_lengths_Å": [1.859], "ωB97M-V_bond_orders": [0.54]}, {"donor": "O", "B3LYP-D4_lengths_Å": [1.649, 1.652], "ωB97M-V_bond_orders": [1.15, 1.15]}, {"donor": "OH", "B3LYP-D4_lengths_Å": [1.77], "ωB97M-V_bond_orders": [0.72]}], "ωB97M-V_charges_e": {"As": 2.1, "C₂H₃O₂": -0.53, "O, on average": -1.07, "OH": -0.43}, "most_positive_proton": {"on": "O", "ωB97M-V_charge_e": 0.424, "B3LYP-D4_bond_length_Å": 0.974}, "ωB97M-V_levels_eV": {"highest filled": -10.432, "lowest empty": 0.751}, "ωB97M-V_dipole_D": 9.55, "ωB97M-V_SMD_solvation_energy_kJ_per_mol": -311.0, "CCSD_T1_diagnostic": 0.0165, "B3LYP-D4_zero_point_energy_kJ_per_mol": 184.0, "symmetry_number": 1, "searched": {"relaxations by the learned potential": 176, "constitutions ranked by DFT": 11, "forms that DFT began to relax": 9}, "other_forms": [{"form": "[AsO(C₂H₃O₂)(OH)₃]⁻", "spin": "singlet", "shape": "trigonal bipyramidal", "donors": {"carboxyl O of C₂H₃O₂": 1, "OH": 3, "O": 1}, "free_energy_above_it_with_no_outer_waters_kJ_per_mol": {"ωB97M-V": 8.1, "PBE0-D3(BJ)": 5.7, "r²SCAN-D4": 1.2, "LC-ωPBE-D3(BJ)": 10.1}}, {"form": "[As(C₂H₃O₂)(OH)₅]⁻", "spin": "singlet", "shape": "octahedral", "donors": {"carboxyl O of C₂H₃O₂": 1, "OH": 5}, "free_energy_above_it_with_no_outer_waters_kJ_per_mol": {"ωB97M-V": 20.2, "PBE0-D3(BJ)": 23.1, "r²SCAN-D4": 11.2, "LC-ωPBE-D3(BJ)": 24.9}}], "B3LYP-D4_harmonic_wavenumbers_cm⁻¹": "55 74 92 117 200 222 267 277 284 297 317 554 604 661 697 855 911 940 1010 1017 1046 1255 1366 1410 1420 1714 3050 3132 3176 3740", "B3LYP-D4_atoms_Å": "As 0.000 0.000 0.000; O 0.318 -0.784 -1.656; C 0.970 -1.947 -1.744; C 1.117 -2.416 -3.163; O 1.386 -2.546 -0.764; H 1.695 -3.347 -3.200; H 0.117 -2.576 -3.594; H 1.612 -1.635 -3.760; O 1.456 0.466 0.625; O -0.898 1.378 -0.654; O -1.090 -0.934 0.811; H -0.279 2.042 -1.008", "forms_compared_with_outer_waters": {"about": "Each is from its own search, and as DFT left it. Their free energies are by ωB97M-V and the learned potential's vibrations, and are unsure by about 10 kJ/mol. ", "forms": [{"form": "[AsO₂(C₂H₃O₂)(OH)]⁻", "spin": "singlet", "shape": "tetrahedral", "donors": {"carboxyl O of C₂H₃O₂": 1, "O": 2, "OH": 1}, "free_energy_kJ_per_mol": 0}, {"form": "[As(C₂H₃O₂)(OH)₅]⁻", "spin": "singlet", "shape": "octahedral", "donors": {"carboxyl O of C₂H₃O₂": 1, "OH": 5}, "free_energy_kJ_per_mol": 27}]}, "its_clusters_with_outer_waters": [{"hydrogen_bonds_given_to_the_outer_waters": 1, "hydrogen_bonds_taken_from_them": 7, "ωB97M-V_charge_on_them_e": -0.31, "B3LYP-D4_bonds_to_the_centre_Å": {"carboxyl O of C₂H₃O₂": [1.842], "O": [1.654, 1.668], "OH": [1.737]}, "ωB97M-V_chemical_potential_less_that_with_no_outer_waters_kJ_per_mol": -17.2}], "the_first_cluster's_B3LYP-D4_atoms_Å": "As 0.000 0.000 0.000; O -0.162 -0.400 -1.790; C 0.202 -1.603 -2.247; C -0.025 -1.758 -3.719; O 0.665 -2.459 -1.510; H 0.301 -2.751 -4.051; H -1.095 -1.616 -3.935; H 0.527 -0.974 -4.258; O 1.605 -0.193 0.411; O -0.419 1.682 -0.112; O -1.190 -0.806 0.818; H 0.398 2.255 -0.363; O 2.230 1.211 2.693; H 1.981 0.720 1.873; H 2.731 0.549 3.220; O -0.430 -2.975 2.350; H -0.660 -3.738 1.773; H -0.719 -2.186 1.832; O -1.069 -4.986 0.522; H -1.422 -5.855 0.764; H -0.265 -5.158 -0.037; O 2.860 3.630 1.666; H 2.736 2.750 2.107; H 3.819 3.728 1.559; O 1.640 3.112 -0.745; H 2.229 2.427 -1.143; H 2.088 3.353 0.104; O 2.201 -2.401 1.912; H 2.038 -1.637 1.304; H 1.282 -2.685 2.155; O -2.482 2.038 -2.023; H -2.365 1.275 -2.608; H -1.772 1.935 -1.355; O 3.243 -4.585 0.650; H 2.893 -3.784 1.122; H 3.399 -5.239 1.347; O 1.140 -5.166 -1.048; H 0.993 -4.274 -1.425; H 1.908 -5.035 -0.439; O 3.393 -1.008 3.958; H 4.352 -1.107 3.859; H 3.002 -1.584 3.253; O 3.162 0.922 -1.523; H 2.908 0.531 -2.372; H 2.634 0.427 -0.846; O -2.583 -2.819 -0.529; H -2.110 -3.616 -0.211; H -2.102 -2.076 -0.102"}, {"species": "[AsO₃(C₂H₃O₂)]²⁻", "spin": "singlet", "coordination_number": 4, "shape": "tetrahedral", "bonds_to_the_centre": [{"donor": "carboxyl O of C₂H₃O₂", "B3LYP-D4_lengths_Å": [1.921], "ωB97M-V_bond_orders": [0.46]}, {"donor": "O", "B3LYP-D4_lengths_Å": [1.672, 1.674, 1.674], "ωB97M-V_bond_orders": [1.05, 1.05, 1.05]}], "ωB97M-V_charges_e": {"As": 2.05, "C₂H₃O₂": -0.63, "O, on average": -1.14}, "ωB97M-V_levels_eV": {"highest filled": -9.567, "lowest empty": 0.943}, "ωB97M-V_dipole_D": 6.51, "ωB97M-V_SMD_solvation_energy_kJ_per_mol": -895.4, "CCSD_T1_diagnostic": 0.0176, "B3LYP-D4_zero_point_energy_kJ_per_mol": 154.3, "symmetry_number": 3, "searched": {"relaxations by the learned potential": 176, "constitutions ranked by DFT": 8, "forms that DFT began to relax": 9}, "B3LYP-D4_harmonic_wavenumbers_cm⁻¹": "18i 76 97 140 227 247 288 306 307 312 486 590 685 804 844 847 944 1011 1048 1284 1373 1409 1419 1669 3054 3139 3173", "B3LYP-D4_atoms_Å": "As 0.000 0.000 0.000; O -1.367 1.302 -0.355; C -1.727 2.366 0.342; C -0.990 2.687 1.615; O -2.653 3.063 -0.072; H -1.069 1.840 2.313; H 0.079 2.830 1.398; H -1.406 3.592 2.073; O 1.417 0.891 0.020; O -0.240 -0.951 -1.354; O -0.460 -0.682 1.458", "its_clusters_with_outer_waters": [{"hydrogen_bonds_given_to_the_outer_waters": 0, "hydrogen_bonds_taken_from_them": 9, "ωB97M-V_charge_on_them_e": -0.67, "B3LYP-D4_bonds_to_the_centre_Å": {"carboxyl O of C₂H₃O₂": [1.853], "O": [1.669, 1.682, 1.683]}, "ωB97M-V_chemical_potential_less_that_with_no_outer_waters_kJ_per_mol": -44.0}], "the_first_cluster's_B3LYP-D4_atoms_Å": "As 0.000 0.000 0.000; O -1.169 1.420 -0.229; C -1.290 2.571 0.413; C -0.458 2.821 1.634; O -2.107 3.382 -0.021; H -0.779 2.129 2.427; H 0.599 2.610 1.424; H -0.583 3.856 1.971; O 1.504 0.620 -0.427; O -0.673 -1.039 -1.139; O -0.123 -0.510 1.584; O -4.305 0.575 0.514; H -4.124 1.526 0.467; H -3.934 0.215 -0.331; O -2.964 2.437 -2.507; H -3.679 2.978 -2.875; H -2.747 2.831 -1.629; O -3.228 -0.306 -1.875; H -3.136 0.614 -2.202; H -2.313 -0.573 -1.613; O -0.523 2.175 -3.845; H -1.401 2.280 -3.416; H -0.350 1.206 -3.835; O 1.368 2.938 -1.918; H 1.415 2.122 -1.367; H 0.699 2.717 -2.605; O 3.133 1.330 1.562; H 2.507 1.069 0.830; H 3.311 2.271 1.415; O -2.662 -0.332 2.615; H -3.224 -0.020 1.873; H -1.754 -0.396 2.231; O 2.667 -0.828 -2.433; H 2.319 -0.291 -1.678; H 1.931 -0.776 -3.076; O 1.283 -3.032 -1.225; H 1.939 -2.437 -1.646; H 0.481 -2.459 -1.204; O 0.103 -0.519 -3.653; H -0.337 -1.152 -4.240; H -0.221 -0.733 -2.733; O 1.602 -2.732 1.593; H 1.004 -1.957 1.699; H 1.567 -2.904 0.627; O 1.903 0.990 4.007; H 2.347 1.114 3.133; H 2.630 0.904 4.640"}], "run_times": ["a search by a learned potential (OrbMol-v2, with a cheap continuum), with single points and forces by B3LYP-D4 in C-PCM water in PySCF, 2 runs (17 to 18 atoms): 347 to 392 s each on 8 vCPUs (AMD EPYC, Intel Xeon).", "relaxation of the likeliest forms by B3LYP-D4 in C-PCM water, in PySCF, 2 runs (14 to 18 atoms): 258 to 294 s each on 8 vCPUs (AMD EPYC).", "a search by a learned potential (OrbMol-v2, with a cheap continuum), with single points by B3LYP-D4 in C-PCM water in PySCF (3 atoms): 18 s on 8 vCPUs (AMD EPYC).", "relaxation of the likeliest forms by B3LYP-D4 in C-PCM water, in PySCF (3 atoms): 17 s on 4 vCPUs (AMD EPYC).", "vibrations by B3LYP-D4 in C-PCM water, in PySCF, 3 runs (3 to 12 atoms): 5 to 329 s each on 4 vCPUs (AMD EPYC, Intel Xeon).", "def2-TZVPD single points in PySCF, in four functionals in SMD water, and in ωB97M-V also in C-PCM and a vacuum, 6 runs (3 to 18 atoms): 11 to 391 s each on 4 vCPUs (AMD EPYC, Intel Xeon).", "vibrations by B3LYP-D4 in C-PCM water, in PySCF, 2 runs (15 to 18 atoms): 189 to 339 s each on 16 vCPUs (AMD EPYC).", "a search for forms with more bound waters by a learned potential (OrbMol-v2, with a cheap continuum), with single points by B3LYP-D4 in C-PCM water in PySCF, 2 runs (17 to 18 atoms): 62 to 66 s each on 8 vCPUs (AMD EPYC).", "a search of outer waters by a learned potential (OrbMol-v2, with a cheap continuum), 4 runs (47 to 54 atoms): 538 to 992 s each on 32 vCPUs (AMD EPYC, Intel Xeon).", "relaxation with outer waters by B3LYP-D4 in C-PCM water, in PySCF, 4 runs (47 to 54 atoms): 425 to 1,521 s each on 16 vCPUs (AMD EPYC).", "def2-TZVPD single points in PySCF, in three functionals in SMD water, 2 runs (47 to 48 atoms): 917 to 1,023 s each on 16 vCPUs (AMD EPYC).", "def2-TZVPD single points in PySCF, in three functionals in SMD water (54 atoms): 839 s on 32 vCPUs (AMD EPYC).", "vibrations with outer waters by B3LYP-D4 in C-PCM water, in PySCF, 4 runs (47 to 48 atoms): 1,224 to 1,364 s each on 32 vCPUs (AMD EPYC)."]}